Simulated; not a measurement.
{"formula": "In6ReO12", "space_group": "R-3", "property": "magnetic ordering temperature, exchange couplings and magnons", "method": {"name": "r²SCAN fit to collinear orders' energies, with a classical Monte Carlo", "program": "The DFT code and UppASD 6.0.2", "known_error": "On insulators in our tests, it came within a quarter of the measured ordering temperature for 8 of 17, and was mostly too high."}, "notes": ["The couplings are from the energies of collinear orders, with the relaxed crystal held. 6 runs were made, in cells of up to 38 atoms. The k-meshes have 40 to 50 points.", "They are fitted to E = −Σ J e·e over pairs of unit vectors, so a positive J favours parallel spins. There are 3 couplings, out to 8.9 Å, which take in those of longer bonds. They have as many terms as there are energies, so nothing tests the fit.", "The magnons are from linear spin-wave theory without anisotropy.", "The Curie–Weiss temperature is much rougher than an ordering temperature, and can have the wrong sign where couplings compete.", "A coupling's neighbours are the number of such pairs that an atom of its first site has, on average.", "With the same couplings, quantum spins S would have mean-field and Curie–Weiss temperatures (S + 1)/S times as large as these classical ones.", "The values leave out spin–orbit coupling.", "The remaining notes are on the crystal's structure and ground state.", "The magnetic orders were compared without spin–orbit coupling, which is strong on Re, and can change which is lowest.", "r²SCAN can choose the wrong magnetic order, or give one to a crystal that really has none."], "caution": "The crystal's structure or ground state is in some doubt; see the notes after the results.", "values": {"neel_temperature_K": 4.2, "mean_field_temperature_K": 5.6, "curie_weiss_temperature_K": -3.3, "model_keeps_the_order": true, "magnon_bandwidth_meV": 3.5, "fastest_magnon_speed_km_per_s": 1.6, "slowest_magnon_speed_km_per_s": 1.2, "mean_spins_with_what_they_induce_μB": {"Re": 1.0}, "chief_couplings": [{"pair": "Re–Re", "distance_Å": 6.25, "neighbours": 6, "spins": "opposed", "J_meV": -0.21}, {"pair": "Re–Re", "distance_Å": 8.1, "neighbours": 6, "spins": "parallel", "J_meV": 0.05}, {"pair": "Re–Re", "distance_Å": 8.93, "neighbours": 2, "spins": "opposed", "J_meV": 0.04}]}, "structure": {"cell": {"a": 9.528, "c": 8.928}, "sites": [["In", "18f", 0.0329, 0.2482, 0.645], ["Re", "3a", 0, 0, 0], ["O", "18f", 0.0155, 0.177, 0.8838], ["O", "18f", 0.0198, 0.2185, 0.3943]], "relaxed_in": "r²SCAN", "starting_structure": "a calculated one from the Materials Project"}, "ground_state": {"method": "r²SCAN", "program": "dft", "energy_above_hull_meV_per_atom": 43, "magnetic_order": "antiferromagnetic"}, "notes_on_the_results": {"notes": ["All of one atom's couplings add up to: Re +1.44 meV. In such a sum each counts as positive where it favours this order. In the model, parallel spins lie 1.1 meV per spin above this order, with the structure held.", "In the model this order is stable against every small turn, so no spiral, canting or other order lies lower.", "The remaining notes are on the crystal's structure and ground state.", "Without a U, the gap in r²SCAN of a compound with moments on an open d shell can be several times too narrow."]}, "run_times": {"this_property": ["r²SCAN single point, 6 runs (38 atoms, spin-polarised): from 13 s (50 k-points) to 30 s (40 k-points) on 16 vCPUs (AMD EPYC), summing to 2.1 min.", "UppASD, classical Heisenberg Monte Carlo temperature scan with the model's ground state and spin waves (2 spins and 14 couplings per cell, supercells of some thousands of spins): 20 s on 16 vCPUs (AMD EPYC).", "Together these used 40 vCPU-minutes."]}}